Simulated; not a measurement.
{"formula": "ZrNiSiP", "space_group": "P4/nmm", "property": "magnetic ground state among collinear orders", "method": {"name": "r²SCAN", "program": "dft", "known_error": "On metals of V to Ni other than oxides and halides in our tests, it told rightly whether a magnet has a net moment or is an antiferromagnet in 82 of 96, made strong magnets' net moments 14% too large on average, and gave moments to 13 of 22 that have no magnetic order. Its competing phases and elements may have used any of our builds. Put on one zero, their energies agreed within 0.13 meV per atom in nine of ten, but about one magnetic run in fifty ended in another state."}, "notes": ["The moments are spins alone, and a site's is that within a sphere whose radius is about 0.4 of its atom's shortest bond.", "Moments that are too large can reverse the polarisation's sign, as they do in iron.", "In our tests r²SCAN made most magnetic metals' net moments too large, a few by over half. A weak moment can be several times too large, and even a large one may not be real."], "caution": "Some of these results are doubtful; see the notes after them.", "structure": {"origin_choice": 2, "cell": {"a": 3.577, "c": 9.2}, "sites": [["Zr", "2c", 0.25, 0.25, 0.2628], ["Ni", "2a", 0.75, 0.25, 0], ["Si", "2b", 0.75, 0.25, 0.5], ["P", "2c", 0.25, 0.25, 0.8474]], "relaxed_in": "r²SCAN", "starting_structure": "a calculated one from the Alexandria database"}, "values": {"magnetic_order": "ferromagnetic", "kind_of_order_is_decided_in_this_method": false, "net_moment_μB_per_formula_unit": 0.33, "magnetisation_T": 0.065, "site_moments_μB": {"Ni": 0.28}, "spin_polarisation_at_fermi_level_percent": -69, "list_of_orders": [{"order": "spins opposed in all of the Ni–Ni pairs at 9.20 Å", "energy_meV_per_magnetic_atom": -1.1}, {"order": "parallel spins", "energy_meV_per_magnetic_atom": 0}, {"order": "no moments", "energy_meV_per_magnetic_atom": 10.6}]}, "ground_state": {"method": "r²SCAN", "program": "dft", "energy_above_hull_meV_per_atom": 103}, "notes_on_the_results": {"notes": ["By their coarse meshes of k-points, the list's energies can be several meV off.", "The polarisation is averaged over about 0.1 eV, and is negative since it favours the minority spin.", "The magnetic order is undecided, since the lowest states are too close to rank with confidence. One of them has opposed spins and no net moment, and the values are for another. DFT often gives a metal weak moments that the real one lacks, so this one's may not be real.", "No state is clearly lower than this one, of those found from nine collinear starts. The list's distances and energies, per Ni, are from rougher runs with fewer k-points, on the structure relaxed from parallel spins. With the full k-points, and relaxed only where that promised a gain, the best other state lies 0.1 meV per Ni lower. That is so slight that parallel spins are shown by convention."]}}